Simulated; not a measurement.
{"property": "capture of carriers at a defect's level", "host": "diamond", "formula": "C", "space_group": "Fd-3m", "defect": "an interstitial C", "symbol": "C_i", "level": "(0/-1)", "series": ["Capture at the levels of C_i in diamond", "Capture at the (0/-1) level of C_i in diamond, alone and with a neighbouring defect", "Capture at the (0/-1) level of interstitials in diamond", "Capture at the (0/-1) level of interstitial C, in several hosts"], "method": "Every value is calculated by DFT, and not measured, in our plane-wave PAW DFT code. Each is under its method's name: the screened hybrid HSE06; DD-r²SCAN, which is r²SCAN with a share of 1/ε∞ = 0.173 of unscreened exact exchange; the middle-range hybrid HISS; or plain r²SCAN, whose gap is too narrow. The cell has 216 sites, on r²SCAN's lattice, with a shifted 2×2×2 k-mesh and smooth cutoffs centred on 390 eV (HSE06, DD-r²SCAN, HISS and r²SCAN). Each charge's start came from a search of many sites, shapes and spins in r²SCAN and HSE06, on an earlier build. HSE06 relaxed those starts. To find two states that a downhill path joins, one charge's structure is then given the other charge and relaxed. Each method relaxed both states at those spins, and followed each along the line through the minima, with closed shells kept unpolarised. Lower electronic states were searched for at both minima's structures, and not at the other points. The points take a looser SCF tolerance than the default, which moved a test's energy by under 0.2 meV. Where the carrier leaves its orbital on the defect, the difference of the two curves is extended as a straight line. Levels have Kumagai and Oba's correction (Phys. Rev. B 89, 195205), and count from that method's own band edges. Cross-sections follow Alkauskas, Yan and Van de Walle (Phys. Rev. B 90, 075202), on each method's anharmonic curves. All take HSE06's electron–phonon coupling with the bands within 26 meV of the edge, uncorrected for the cell's charge, and a point charge's Sommerfeld factor at HSE06's harmonic mean mass. That analysis is by our own code. There is no spin–orbit coupling, dispersion term, vibrational entropy or narrowing of the gap by vibrations.", "lab_check": {"result": "This kind missed most of the marks that were set before it was compared with measurements. Only its levels passed. The figures are HSE06's, mostly for Si, Ge and GaN, and no gate oxide or silicon nitride was checked.", "levels": "Passed in HSE06 and DD-r²SCAN, and missed in the other two. 55 of 57 were found, and missed by 0.13 eV on average (10% of the gap), and by up to 0.67. DD-r²SCAN's missed by 0.13, HISS's by 0.18 and r²SCAN's by 0.28. Differences within a host missed by 0.14 eV, which is 90% of their mean size, though those over 0.2 eV had the right sign in 93% of pairs. The only three in oxides (Ga₂O₃ and ZnO) were all about 0.4 eV too shallow (34 to 71% of their depth). HSE06's gaps of GaN and AlN are 8% too narrow, and the other hybrids' 5 to 16% too wide. Oxides' gaps may be further off.", "relaxation_energies": "Missed. 20 were too large by 0.17 eV on average (53% of the measured mean), as an offset and not a factor, and the other hybrids' were larger still. In GaN about 0.07 eV of that comes from how the measured ones are defined. Changes within a host were good to 28%, and those over 0.1 eV had the right sign in 96% of pairs. Ten phonon energies were 37% too low, largely as they leave out the ions beyond the cell.", "light": "Missed. All 16 energies were too low, by 0.45 eV on average (17%; DD-r²SCAN's missed by 12% and HISS's by 11%) and by up to 1.3 in ZnO, though changes over 0.2 eV within a host all had the right sign. Ten widths in GaN were within 11% on average, but their order was unreliable.", "cross_sections": "Missed badly. 30 of 44 got a value. The 16 that release under three times their relaxation energy were off by a median factor of 10, and by up to 10⁵. The other 14 were off by a median factor of about 6,000, and by up to 10¹⁰ or more, nearly all too low, as were all 7 at attractive centres.", "barriers": "Missed. The cross-sections' own had a value for only 11, which missed by 0.02 eV on average, or as much as their size. Of the 16 classical barriers on the curves, 8 were under 0.1 eV, and the rest were 0.12 to 2.3 eV. So a high barrier or a small cross-section here doesn't show that the real capture is slow."}, "known_error": "A random sample, of 69 levels of 25 defects, was repeated in HSE06 in a cell about twice as large, at one k-point. In gaps over 2 eV the levels moved by 0.3% of the gap on average, the relaxation energies by 1.5% of their mean and the barriers by 5% of theirs. In narrower gaps those were 1.3%, 7% and 27%, the last mostly in a few cases. Cross-sections typically moved under twofold, but at worst by over 10⁵ (in Ge). By the later, fuller set of those repeats, about one in nine distances between the minima, and one in seven Huang–Rhys factors, moved by 10% or more. Searching 26 crossings in all coordinates changed their barriers by about 20% of their mean, and lowered 5 by over 0.1 eV. In a small cell, VASP's HSE06 repeated 172 sums of the two relaxation energies to 0.3% of their mean in the wider gaps, and to 0.5% in the narrower. In one more it ended in another electronic state, and was 55% higher. A barrier that rests on an extended curve is rough. Searching 61 defects again, with three times the random moves, found a lower state at 7 of their 183 stable charges (4%).", "definitions": "Q is the mass-weighted distance along the straight line from the higher charge's minimum (x = 0) to the lower's (x = 1). A charge's relaxation energy is its energy at the other's structure above its own minimum. Its phonon energy is from the cell's curvature along Q about that minimum, and its Huang–Rhys factor counts the phonons in its relaxation. A barrier on the curves is the least classical energy at which the two states meet, with the carrier at its band's edge. Tunnelling or a crossing off the line can make a real activation energy far lower, and a repulsive centre's field adds to it. Marcus's is (released − λ)²/4λ, for the mean relaxation energy λ, where the two are within twofold. A capture is inverted if it releases more than the final charge's relaxation energy. Light's energies are vertical ones, between the level and that band's edge. They're given where they lie in the gap and both charges keep the carrier on the defect, and don't show that it glows. A width is at half height, for a Gaussian. It takes one vibration along the line for all those in the cell, and so is narrower than they would give wherever soft and stiff ones both take part. A cross-section is for direct capture by many phonons alone, into one final structure, and is the coefficient over √(3kT/m), with the density-of-states mass. It leaves out capture through excited or hydrogen-like states, other vibrations, Auger capture and light, so a real one can be far larger. The carrier is taken to be in its band, though many oxides trap holes by themselves. A host's atom between the sites, with an empty site beside it, has sometimes just swung aside by about 1 Å, with its bonds whole. A small v is a vacancy.", "notes_with_values_in_HSE06_unless_they_name_another_method": ["Some of these results are doubtful; see the notes after them."], "band_gap_eV": {"HSE06": 5.29, "DD-r²SCAN": 5.59, "HISS": 6.02, "r²SCAN": 4.36}, "level_above_valence_band_eV": {"HSE06": 4.21, "DD-r²SCAN": 4.48, "HISS": 4.8, "r²SCAN": 3.69}, "distance_between_the_minima_u½Å": {"HSE06": 0.45, "DD-r²SCAN": 0.24, "HISS": 0.24, "r²SCAN": 0.23}, "longest_move_of_an_atom_Å": {"HSE06": 0.04, "DD-r²SCAN": 0.02, "HISS": 0.02, "r²SCAN": 0.02}, "states": [{"charge": 0, "net_spin_μB": 0, "structure_in_HSE06": "One C lies 0.65 Å from a 4-fold site of C, with 3 C at 1.30 to 1.41 Å. Of the host's other atoms, these have drawn apart: C–C from 1.54 to 2.21 Å and C–C from 1.54 to 2.21 Å.", "relaxation_energy_eV": {"HSE06": 0.1, "DD-r²SCAN": 0.06, "HISS": 0.06, "r²SCAN": 0.06}, "phonon_energy_meV": {"HSE06": 64, "DD-r²SCAN": 96, "HISS": 97, "r²SCAN": 94}, "Huang_Rhys_factor": {"HSE06": 1.5, "DD-r²SCAN": 0.66, "HISS": 0.66, "r²SCAN": 0.62}}, {"charge": -1, "net_spin_μB": 1, "structure_in_HSE06": "One C lies 0.65 Å from a 4-fold site of C, with 3 C at 1.29 to 1.40 Å. Of the host's other atoms, these have drawn apart: C–C from 1.54 to 2.21 Å and C–C from 1.54 to 2.21 Å.", "relaxation_energy_eV": {"HSE06": 0.07, "DD-r²SCAN": 0.06, "HISS": 0.06, "r²SCAN": 0.06}, "phonon_energy_meV": {"HSE06": 76, "DD-r²SCAN": 95, "HISS": 96, "r²SCAN": 93}, "Huang_Rhys_factor": {"HSE06": 0.95, "DD-r²SCAN": 0.65, "HISS": 0.65, "r²SCAN": 0.61}}], "electron_capture": {"reaction": "C_i(0) + e⁻ → C_i(-1)", "centre": "neutral", "energy_released_eV": {"HSE06": 1.08, "DD-r²SCAN": 1.11, "HISS": 1.22, "r²SCAN": 0.67}, "barrier_on_the_curves_eV": {"HSE06": "not found, as the level stops moving", "DD-r²SCAN": "over 2.5", "HISS": "over 2.5"}, "Marcus's_barrier_eV": {"HSE06": "over 2.5", "DD-r²SCAN": "over 2.5", "HISS": "over 2.5", "r²SCAN": 1.6}, "emitted_light_eV": {"HSE06": 1.01, "DD-r²SCAN": 1.05, "HISS": 1.16, "r²SCAN": 0.61}, "its_width_at_0_K_eV": {"HSE06": 0.07, "DD-r²SCAN": 0.18, "HISS": 0.18, "r²SCAN": 0.17}, "absorbed_light_that_frees_the_carrier_eV": {"HSE06": 1.18, "DD-r²SCAN": 1.17, "HISS": 1.28, "r²SCAN": 0.72}, "direct_multiphonon_cross_section_at_300_K_cm²": {"DD-r²SCAN": "under 1e-24", "HISS": "under 1e-24", "r²SCAN": 2e-20}, "in_HSE06": {"coupling_eV_per_u½Å": 0.023, "coupling_taken_at": "C_i(0)", "Sommerfeld_factor_at_300_K": 1.0}}, "hole_capture": {"reaction": "C_i(-1) + h⁺ → C_i(0)", "centre": "attractive", "energy_released_eV": {"HSE06": 4.21, "DD-r²SCAN": 4.48, "HISS": 4.8, "r²SCAN": 3.69}, "barrier_on_the_curves_eV": {"HSE06": "not found, as the level stops moving", "DD-r²SCAN": "over 2.5", "HISS": "over 2.5", "r²SCAN": "over 2.5"}, "Marcus's_barrier_eV": {"HSE06": "over 2.5", "DD-r²SCAN": "over 2.5", "HISS": "over 2.5", "r²SCAN": "over 2.5"}, "emitted_light_eV": {"HSE06": 4.11, "DD-r²SCAN": 4.41, "HISS": 4.74, "r²SCAN": 3.63}, "its_width_at_0_K_eV": {"HSE06": 0.17, "DD-r²SCAN": 0.19, "HISS": 0.19, "r²SCAN": 0.18}, "absorbed_light_that_frees_the_carrier_eV": {"HSE06": 4.29, "DD-r²SCAN": 4.54, "HISS": 4.86, "r²SCAN": 3.75}, "doubts_on_the_cross_section": "An attractive centre often captures much faster through its hydrogen-like states.", "direct_multiphonon_cross_section_at_300_K_cm²": {"DD-r²SCAN": "under 1e-24", "HISS": "under 1e-24", "r²SCAN": "under 1e-24"}, "in_HSE06": {"coupling_eV_per_u½Å": 0.085, "coupling_taken_at": "C_i(0)", "Sommerfeld_factor_at_300_K": 16.0}}, "agreement_between_methods": {"the_level_lies": {"in the gap's upper half": "HSE06, DD-r²SCAN, HISS and r²SCAN"}, "the_lower_barrier_on_the_curves_is": {"neither, within 0.05 eV or both too high": "DD-r²SCAN and HISS", "the electron's": "r²SCAN"}, "the_electron's_capture_is": {"inverted": "HSE06, DD-r²SCAN, HISS and r²SCAN"}, "the_hole's_capture_is": {"inverted": "HSE06, DD-r²SCAN, HISS and r²SCAN"}, "range_of_λ_among_the_hybrids_as_percent_of_its_mean": 33}, "atoms_in_HSE06": {"bonds_and_near_distances_that_change_most_Å_from_0_to_-1": ["C5–C3 1.499 → 1.477", "C4–C7 1.499 → 1.477", "C9–C12 1.499 → 1.477", "C8–C11 1.499 → 1.477", "C3–C6 1.499 → 1.507", "C8–C10 1.499 → 1.507"], "columns": "atom | place at x = 0, in Å from the defect's middle | move to x = 1, in Å | moments at x = 0 and 1, in μB", "nearest_atoms": ["C1 | 0.00 0.00 0.00 | 0.00 0.00 0.00 | -0.42 0.27", "C2 | 0.00 1.29 0.00 | 0.00 0.00 0.00 | 0.42 0.26", "C3 | -0.94 -0.46 0.94 | 0.04 -0.01 0.02 | 0.00 0.04", "C4 | 0.94 -0.46 -0.94 | -0.04 -0.01 -0.02 | 0.00 0.04", "C5 | -0.01 -1.23 1.83 | 0.00 -0.01 0.01 | -0.03 0.01", "C6 | -1.83 -1.23 0.01 | 0.02 0.01 0.01 | -0.03 0.03", "C7 | 0.01 -1.23 -1.83 | 0.00 -0.01 -0.01 | -0.03 0.01", "C8 | 0.94 1.76 0.94 | -0.04 0.01 0.02 | 0.00 0.04", "C9 | -0.94 1.76 -0.94 | 0.04 0.01 -0.02 | 0.00 0.04", "C10 | 1.83 2.52 0.01 | -0.02 -0.01 0.01 | 0.03 0.03", "C11 | 0.01 2.52 1.83 | 0.00 0.01 0.01 | 0.03 0.01", "C12 | -0.01 2.52 -1.83 | 0.00 0.01 -0.01 | 0.03 0.01"]}, "curves_in_HSE06": {"columns": "x | Q in u½Å | the cell's energy in eV above its own minimum, of C_i(0) | of C_i(-1). Brackets mark a point that the curve leaves out, as one charge's electrons are changing their state there or before it, and a dash one that wasn't obtained.", "points": ["-5.12 | -2.28 | 2.604 | (3.136)", "-3.77 | -1.68 | 1.403 | (1.673)", "-2.47 | -1.10 | 0.601 | (0.706)", "-1.19 | -0.53 | 0.139 | (0.199)", "0.00 | 0.00 | 0.000 | 0.073", "0.25 | 0.11 | 0.006 | 0.053", "0.50 | 0.22 | 0.025 | 0.033", "0.75 | 0.33 | 0.056 | 0.009", "1.00 | 0.45 | 0.099 | 0.000", "1.98 | 0.88 | 0.388 | 0.142", "3.00 | 1.33 | 0.900 | 0.604", "4.03 | 1.79 | 1.643 | 1.404", "5.10 | 2.27 | (2.685) | 2.604"]}, "host_crystal": {"primitive_cell_Å": ["0.0000 1.7799 -1.7799", "-1.7799 -1.7799 0.0000", "0.0000 1.7799 1.7799"], "supercell_matrix": [[-3, 0, 3], [-3, 0, -3], [-3, -6, -3]], "nearest_image_Å": 10.7, "means_over_directions_in_r²SCAN": {"optical_permittivity": 5.78, "static_permittivity": 5.78}, "masses_of_one_band_and_valley_in_HSE06": {"electron": {"density_of_states": 0.48, "harmonic_mean": 0.37}, "hole": {"density_of_states": 0.61, "harmonic_mean": 0.33}}}, "notes_on_the_results": {"notes_with_values_in_HSE06_unless_they_name_another_method": ["In the search for starts C_i(0) had another spin within 0.1 eV, so its spin is undecided.", "In r²SCAN the search's lowest C_i(0) had a net spin of 2 μB, but that method's values here are at HSE06's spin.", "C_i(0) has opposed moments, and may be a broken-symmetry stand-in for its true spin state.", "In HSE06 the level stops moving along the line before it reaches the conduction band. An excited state, which an extended curve may follow, or other motions could still take it there, so this doesn't show that electrons are captured slowly.", "In HSE06 the level stops moving along the line before it reaches the valence band. An excited state, which an extended curve may follow, or other motions could still take it there, so this doesn't show that holes are captured slowly."]}, "run_times": ["HSE06 relaxation and search for lower electronic states in our DFT code, 3 runs (217 atoms): 46 to 76 s each on one H100.", "HSE06 in our DFT code: both charges' relaxations, the points of both curves, and the searches for lower electronic states (217 atoms): 277 s on one H100.", "HSE06 relaxation of the perfect supercell, and band edges in the primitive cell, in our DFT code (216 atoms): 9 s on one H200.", "HSE06 electron–phonon couplings with the band edges in our DFT code (217 atoms): 161 s on one H100.", "DD-r²SCAN in our DFT code: both charges' relaxations, the points of both curves, and the searches for lower electronic states (217 atoms): 249 s on one H100.", "DD-r²SCAN relaxation of the perfect supercell, and band edges in the primitive cell, in our DFT code (216 atoms): 15 s on one H200.", "HISS in our DFT code: both charges' relaxations, the points of both curves, and the searches for lower electronic states (217 atoms): 272 s on one H100.", "HISS relaxation of the perfect supercell, and band edges in the primitive cell, in our DFT code (216 atoms): 27 s on one H200.", "r²SCAN in our DFT code: both charges' relaxations, the points of both curves, and the searches for lower electronic states (217 atoms): 1,391 s on 32 vCPUs (AMD EPYC 9755).", "r²SCAN relaxation of the perfect supercell, and band edges in the primitive cell, in our DFT code (216 atoms): 27 s on 32 vCPUs (Intel Xeon)."]}